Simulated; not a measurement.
{"formula": "Ti6SiAs2", "space_group": "P-62m", "property": "electric field gradients and quadrupole couplings", "method": {"name": "r²SCAN", "program": "dft", "known_error": "In our tests on 74 crystals, 83 quadrupole couplings of various elements lay typically 10% from the measured ones, and within 25% four times in five, though small ones can be far off."}, "notes": ["The gradients are for atoms at rest. Vzz is the tensor's principal value of largest size. A coupling is the size of eQVzz/h, for the isotope's tabulated quadrupole moment Q (Stone, IAEA, INDC(NDS)-0833, 2021). A site's number counts its element's sites in the structure's order."], "caution": "Some of these results are doubtful; see the notes after them.", "values": {"sites": {"Ti1": {"Vzz_1e21_V_per_m2": -4.45, "asymmetry": 0.41, "isotope": "49Ti", "quadrupole_coupling_size_MHz": 26.5, "highest_NQR_line_MHz": 5.59}, "Ti2": {"Vzz_1e21_V_per_m2": -1.04, "asymmetry": 0.52, "isotope": "49Ti", "quadrupole_coupling_size_MHz": 6.23, "highest_NQR_line_MHz": 1.3}, "Si": {"Vzz_1e21_V_per_m2": -2.5, "asymmetry": 0.0}, "As": {"Vzz_1e21_V_per_m2": 3.03, "asymmetry": 0.0, "Vzz_axis": "along c", "isotope": "75As", "quadrupole_coupling_size_MHz": 22.8, "highest_NQR_line_MHz": 11.4}}}, "structure": {"cell": {"a": 6.756, "c": 3.614}, "sites": [["Ti", "3f", 0.4035, 0, 0], ["Ti", "3g", 0.751, 0, 0.5], ["Si", "1a", 0, 0, 0], ["As", "2d", "1/3", "2/3", 0.5]], "relaxed_in": "r²SCAN", "starting_structure": "a guess, made by putting other elements into another crystal's structure, and relaxing or resizing it with learned potentials"}, "ground_state": {"method": "r²SCAN", "program": "dft", "energy_above_hull_meV_per_atom": 0, "magnetic_order": "none"}, "notes_on_the_results": {"notes": ["By Löwdin's projections, As's p orbital along the axis of Vzz holds 1.33 electrons, and the two across it 1.35 each on average. These counts move charge from anions to cations, so they compare only between sites with like neighbours, and to about 0.03 electron. In our tests an imbalance of under 0.2 electron followed the gradient poorly.", "At Ti1, Ti2 and Si, a coarser mesh of k-points may change the gradient by up to a quarter, or by 0.04 × 10²¹ V/m² where it is small."]}, "run_times": {"this_property": ["r²SCAN single point with electric field gradients (9 atoms, 3,312 k-points): 16 s on 16 vCPUs (AMD EPYC).", "r²SCAN single point with electric field gradients (9 atoms, 1,800 k-points): 37 s on 4 vCPUs (AMD EPYC).", "r²SCAN single point (9 atoms, 896 k-points): 29 s on 4 vCPUs (AMD EPYC).", "Together these used 8.7 vCPU-minutes."]}}